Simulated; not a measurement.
{"series": "The cleavage of 1T crystals on (1 0 -1 0)", "what_changes": "the crystal", "about": "These values are gathered from the members' own records, and the series may have further members that aren't given here. A pair of members is compared in the methods that have both. The methods disagree on it if two put it in opposite orders, each by more than any stated margin, and it's otherwise too close to tell if one is within that margin. Signs are counted likewise. A percentage is null where the mean size is within the margin. Agreement between methods doesn't show that they're right.", "quantities": [{"quantity": "the lowest relaxed work of separation, in J/m²", "methods_and_checks": [{"for": ["ZrS2", "SnS2", "HfS2", "HfSe2"], "about": "The work of separation is the energy to part the crystal at a cut, per unit area, and so is the sum of the two new faces' energies. The rigid one moves the two sides apart with no atom relaxed, and the traction is its slope with the opening. r²SCAN+rVV10 relaxed a member in VASP 6.6.1 (a patched build), and any other functional is a single point on its structures, strained to its own lattice but for HSE06 and r²SCAN+rVV10. On the cases calculated so far, the main method missed its check against published measurements, most of them taken from abstracts or at second hand: Griffith's toughness was off by 31% (0.18 MPa√m) at the median of 37 measured planes of brittle crystals, and too low in 25, and the order was right in 92% of the pairs whose measurements differ by over 30%. The plane of lowest toughness was one that is seen to cleave most readily in 36 of 47 crystals. "}, {"for": ["PtSe2"], "about": "The work of separation is the energy to part the crystal at a cut, per unit area, and so is the sum of the two new faces' energies. The rigid one moves the two sides apart with no atom relaxed, and the traction is its slope with the opening. r²SCAN+rVV10 relaxed a member in VASP 6.6.1 (a patched build), and any other functional is a single point on its structures, strained to its own lattice but for HSE06 and r²SCAN+rVV10. The main method missed its check against published measurements, most of them taken from abstracts or at second hand: Griffith's toughness was off by 64% (1.3 MPa√m) at the median of 12 measured planes of metallic crystals, and too low in 9, as plastic flow adds to the real one, and the order was right in 60% of the pairs whose measurements differ by over 30%. The plane of lowest toughness was one that is seen to cleave most readily in 36 of 47 crystals. "}], "members": [{"member": "ZrS2", "r2SCAN+rVV10": 1.318, "rev-vdW-DF2": 1.279, "optB88-vdW": 1.332}, {"member": "SnS2", "r2SCAN+rVV10": 1.141, "rev-vdW-DF2": 1.045, "optB88-vdW": 1.069}, {"member": "HfS2", "note": "The wider slab's relaxation reaches its held middle, whose bonds changed by up to 3.5% and whose forces reach 0.5 eV/Å. So a thicker slab may give a lower work. ", "r2SCAN+rVV10": 1.562, "rev-vdW-DF2": 1.464, "optB88-vdW": 1.514}, {"member": "HfSe2", "r2SCAN+rVV10": 1.503, "rev-vdW-DF2": 1.356, "optB88-vdW": 1.371}, {"member": "PtSe2", "note": "optB88-vdW gave no result in the wider cell. Its run crashed, or ran out of time or memory. ", "r2SCAN+rVV10": 2.01, "rev-vdW-DF2": 1.81}], "agreement": {"margin": 0.03, "all methods": {"on_each_member's_sign": {"agree": 5, "disagree": 0}, "on_each_pair's_order": {"agree": 10, "disagree": 0}}, "rev-vdW-DF2 against r2SCAN+rVV10": {"on_each_member's_sign": {"agree": 5, "disagree": 0}, "on_each_pair's_order": {"agree": 10, "disagree": 0}, "mean_difference": -0.116, "mean_absolute_difference_as_percent_of_the_mean_size": 7.7, "mean_absolute_difference_in_changes_between_members_as_percent_of_their_mean_size": 18.8}, "optB88-vdW against r2SCAN+rVV10": {"on_each_member's_sign": {"agree": 4, "disagree": 0}, "on_each_pair's_order": {"agree": 6, "disagree": 0}, "mean_difference": -0.0595, "mean_absolute_difference_as_percent_of_the_mean_size": 4.8, "mean_absolute_difference_in_changes_between_members_as_percent_of_their_mean_size": 31.9}}}, {"quantity": "the rigid work of separation, in J/m²", "methods_and_checks": [{"for": ["ZrS2", "SnS2", "HfS2", "HfSe2"], "about": "The work of separation is the energy to part the crystal at a cut, per unit area, and so is the sum of the two new faces' energies. The rigid one moves the two sides apart with no atom relaxed, and the traction is its slope with the opening. r²SCAN+rVV10 relaxed a member in VASP 6.6.1 (a patched build), and any other functional is a single point on its structures, strained to its own lattice but for HSE06 and r²SCAN+rVV10. On the cases calculated so far, the main method missed its check against published measurements, most of them taken from abstracts or at second hand: Griffith's toughness was off by 31% (0.18 MPa√m) at the median of 37 measured planes of brittle crystals, and too low in 25, and the order was right in 92% of the pairs whose measurements differ by over 30%. The plane of lowest toughness was one that is seen to cleave most readily in 36 of 47 crystals. "}, {"for": ["PtSe2"], "about": "The work of separation is the energy to part the crystal at a cut, per unit area, and so is the sum of the two new faces' energies. The rigid one moves the two sides apart with no atom relaxed, and the traction is its slope with the opening. r²SCAN+rVV10 relaxed a member in VASP 6.6.1 (a patched build), and any other functional is a single point on its structures, strained to its own lattice but for HSE06 and r²SCAN+rVV10. The main method missed its check against published measurements, most of them taken from abstracts or at second hand: Griffith's toughness was off by 64% (1.3 MPa√m) at the median of 12 measured planes of metallic crystals, and too low in 9, as plastic flow adds to the real one, and the order was right in 60% of the pairs whose measurements differ by over 30%. The plane of lowest toughness was one that is seen to cleave most readily in 36 of 47 crystals. "}], "members": [{"member": "ZrS2", "r2SCAN+rVV10": 2.15, "rev-vdW-DF2": 1.992, "optB88-vdW": 2.03}, {"member": "SnS2", "r2SCAN+rVV10": 1.768, "rev-vdW-DF2": 1.532, "optB88-vdW": 1.549}, {"member": "HfS2", "note": "The wider slab's relaxation reaches its held middle, whose bonds changed by up to 3.5% and whose forces reach 0.5 eV/Å. So a thicker slab may give a lower work. ", "r2SCAN+rVV10": 2.34, "rev-vdW-DF2": 2.14, "optB88-vdW": 2.17}, {"member": "HfSe2", "r2SCAN+rVV10": 2.07, "rev-vdW-DF2": 1.865, "optB88-vdW": 1.9}, {"member": "PtSe2", "note": "optB88-vdW gave no result in the wider cell. Its run crashed, or ran out of time or memory. ", "r2SCAN+rVV10": 2.38, "rev-vdW-DF2": 2.06, "optB88-vdW": 2.07}], "agreement": {"margin": 0.03, "all methods": {"on_each_member's_sign": {"agree": 5, "disagree": 0}, "on_each_pair's_order": {"agree": 9, "disagree": 1}}, "rev-vdW-DF2 against r2SCAN+rVV10": {"on_each_member's_sign": {"agree": 5, "disagree": 0}, "on_each_pair's_order": {"agree": 9, "disagree": 1}, "mean_difference": -0.224, "mean_absolute_difference_as_percent_of_the_mean_size": 10.5, "mean_absolute_difference_in_changes_between_members_as_percent_of_their_mean_size": 24.1}, "optB88-vdW against r2SCAN+rVV10": {"on_each_member's_sign": {"agree": 5, "disagree": 0}, "on_each_pair's_order": {"agree": 9, "disagree": 1}, "mean_difference": -0.198, "mean_absolute_difference_as_percent_of_the_mean_size": 9.2, "mean_absolute_difference_in_changes_between_members_as_percent_of_their_mean_size": 28.7}}}, {"quantity": "the peak of the rigid traction, in GPa", "methods_and_checks": [{"for": ["ZrS2", "SnS2", "HfS2", "HfSe2"], "about": "The work of separation is the energy to part the crystal at a cut, per unit area, and so is the sum of the two new faces' energies. The rigid one moves the two sides apart with no atom relaxed, and the traction is its slope with the opening. r²SCAN+rVV10 relaxed a member in VASP 6.6.1 (a patched build), and any other functional is a single point on its structures, strained to its own lattice but for HSE06 and r²SCAN+rVV10. On the cases calculated so far, the main method missed its check against published measurements, most of them taken from abstracts or at second hand: Griffith's toughness was off by 31% (0.18 MPa√m) at the median of 37 measured planes of brittle crystals, and too low in 25, and the order was right in 92% of the pairs whose measurements differ by over 30%. The plane of lowest toughness was one that is seen to cleave most readily in 36 of 47 crystals. "}, {"for": ["PtSe2"], "about": "The work of separation is the energy to part the crystal at a cut, per unit area, and so is the sum of the two new faces' energies. The rigid one moves the two sides apart with no atom relaxed, and the traction is its slope with the opening. r²SCAN+rVV10 relaxed a member in VASP 6.6.1 (a patched build), and any other functional is a single point on its structures, strained to its own lattice but for HSE06 and r²SCAN+rVV10. The main method missed its check against published measurements, most of them taken from abstracts or at second hand: Griffith's toughness was off by 64% (1.3 MPa√m) at the median of 12 measured planes of metallic crystals, and too low in 9, as plastic flow adds to the real one, and the order was right in 60% of the pairs whose measurements differ by over 30%. The plane of lowest toughness was one that is seen to cleave most readily in 36 of 47 crystals. "}], "members": [{"member": "ZrS2", "r2SCAN+rVV10": 14.6, "rev-vdW-DF2": 13.8, "optB88-vdW": 13.6}, {"member": "SnS2", "r2SCAN+rVV10": 12.4, "rev-vdW-DF2": 10.7, "optB88-vdW": 10.4}, {"member": "HfS2", "note": "The wider slab's relaxation reaches its held middle, whose bonds changed by up to 3.5% and whose forces reach 0.5 eV/Å. So a thicker slab may give a lower work. ", "r2SCAN+rVV10": 16.2, "rev-vdW-DF2": 15.0, "optB88-vdW": 14.7}, {"member": "HfSe2", "r2SCAN+rVV10": 13.8, "rev-vdW-DF2": 12.7, "optB88-vdW": 12.4}, {"member": "PtSe2", "note": "optB88-vdW gave no result in the wider cell. Its run crashed, or ran out of time or memory. ", "r2SCAN+rVV10": 19.6, "rev-vdW-DF2": 17.5, "optB88-vdW": 16.7}], "agreement": {"margin": 0.3, "all methods": {"on_each_member's_sign": {"agree": 5, "disagree": 0}, "on_each_pair's_order": {"agree": 10, "disagree": 0}}, "rev-vdW-DF2 against r2SCAN+rVV10": {"on_each_member's_sign": {"agree": 5, "disagree": 0}, "on_each_pair's_order": {"agree": 10, "disagree": 0}, "mean_difference": -1.38, "mean_absolute_difference_as_percent_of_the_mean_size": 9.0, "mean_absolute_difference_in_changes_between_members_as_percent_of_their_mean_size": 19.0}, "optB88-vdW against r2SCAN+rVV10": {"on_each_member's_sign": {"agree": 5, "disagree": 0}, "on_each_pair's_order": {"agree": 10, "disagree": 0}, "mean_difference": -1.76, "mean_absolute_difference_as_percent_of_the_mean_size": 11.5, "mean_absolute_difference_in_changes_between_members_as_percent_of_their_mean_size": 26.2}}}, {"quantity": "Griffith's toughness at its least, in MPa√m", "methods_and_checks": [{"for": ["ZrS2", "SnS2", "HfS2", "HfSe2"], "about": "The work of separation is the energy to part the crystal at a cut, per unit area, and so is the sum of the two new faces' energies. The rigid one moves the two sides apart with no atom relaxed, and the traction is its slope with the opening. r²SCAN+rVV10 relaxed a member in VASP 6.6.1 (a patched build), and any other functional is a single point on its structures, strained to its own lattice but for HSE06 and r²SCAN+rVV10. On the cases calculated so far, the main method missed its check against published measurements, most of them taken from abstracts or at second hand: Griffith's toughness was off by 31% (0.18 MPa√m) at the median of 37 measured planes of brittle crystals, and too low in 25, and the order was right in 92% of the pairs whose measurements differ by over 30%. The plane of lowest toughness was one that is seen to cleave most readily in 36 of 47 crystals. "}, {"for": ["PtSe2"], "about": "The work of separation is the energy to part the crystal at a cut, per unit area, and so is the sum of the two new faces' energies. The rigid one moves the two sides apart with no atom relaxed, and the traction is its slope with the opening. r²SCAN+rVV10 relaxed a member in VASP 6.6.1 (a patched build), and any other functional is a single point on its structures, strained to its own lattice but for HSE06 and r²SCAN+rVV10. The main method missed its check against published measurements, most of them taken from abstracts or at second hand: Griffith's toughness was off by 64% (1.3 MPa√m) at the median of 12 measured planes of metallic crystals, and too low in 9, as plastic flow adds to the real one, and the order was right in 60% of the pairs whose measurements differ by over 30%. The plane of lowest toughness was one that is seen to cleave most readily in 36 of 47 crystals. "}], "members": [{"member": "ZrS2", "r2SCAN+rVV10": 0.298}, {"member": "SnS2", "r2SCAN+rVV10": 0.268}, {"member": "HfS2", "note": "The wider slab's relaxation reaches its held middle, whose bonds changed by up to 3.5% and whose forces reach 0.5 eV/Å. So a thicker slab may give a lower work. ", "r2SCAN+rVV10": 0.334}, {"member": "HfSe2", "r2SCAN+rVV10": 0.313}, {"member": "PtSe2", "note": "optB88-vdW gave no result in the wider cell. Its run crashed, or ran out of time or memory. ", "r2SCAN+rVV10": 0.421}]}]}